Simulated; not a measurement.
{"formula": "Y2CoC", "space_group": "Immm", "property": "magnetocrystalline anisotropy and orbital moments", "method": {"name": "r²SCAN with spin–orbit coupling, in the projected form, by second variation, summed by tetrahedra", "program": "dft", "known_error": "On 20 ferromagnetic metals in our tests, given their measured structures and orders, it had the measured easy direction for 16 and the anisotropy constant within a factor of two for 10, but another order can reverse its sign. r²SCAN has no unique form for spins that can tilt. On 60 random magnets with small cells, in the DFT code but with smearing, older PAW data and coarser k-meshes, the spin–orbit part in its multicollinear form, which we trust less, differed from the projected form's by a median of 21%, and had the other sign for 6. In the projected form, second variation came within 10% of self-consistent runs for 56 of the 58 of those that had both."}, "notes": ["The anisotropy is for 0 K, and includes the dipolar energy. We haven't tested the orbital moments against measurements.", "The remaining notes are on the crystal's structure and ground state.", "r²SCAN puts the magnetic metals Cr, Fe and Co too low in energy beside many of their compounds, so one that has been made can seem unstable, most of all where that element is among its competing phases.", "A non-collinear magnetic order, of which none was calculated, may be lower.", "r²SCAN+rVV10 can give a metal moments that are too large, or that the real one lacks, and can choose the wrong order."], "structure": {"cell": {"a": 3.523, "b": 3.643, "c": 12.623}, "sites": [["Y", "4i", 0, 0, 0.3661], ["Co", "2a", 0, 0, 0], ["C", "2d", 0.5, 0, 0.5]], "relaxed_in": "r²SCAN+rVV10", "starting_structure": "a calculated one from the Alexandria database"}, "values": {"anisotropy_constant_MJ_per_m3": 0.17, "anisotropy_energy_meV_per_magnetic_atom": 0.086, "easy_axis": "b", "hard_axis": "c", "direction_is_clear_of_the_k_point_error": true, "orbital_moments_μB": {"spins along b": {"Y": -0.005, "Co": 0.066, "C": -0.003}, "spins along a": {"Y": 0.001, "Co": 0.037, "C": 0.002}}}, "ground_state": {"method": "r²SCAN+rVV10", "program": "dft", "energy_above_hull_meV_per_atom": 48, "magnetic_order": "antiferromagnetic"}, "notes_on_the_results": {"notes": ["In the calculated order, spins are parallel out to 5.07 Å, and opposed in all of the Co–Co pairs at 6.80 Å and in none at 7.05 Å. The real crystal's pattern can be another.", "Spin–orbit coupling is added to the collinear state by second variation. In r²SCAN the spin moments within atomic spheres are Co ±1.11 μB.", "The easiest direction is b. Spins along a cost 0.086 meV per magnetic atom more, and along c, the hardest, 0.145. The barrier between the first two is K = 0.170 MJ/m³, to within about 0.018 from the k-points and how they are summed.", "In meV per magnetic atom, the energy along a less that along b is made of +0.091 from spin–orbit coupling in second variation with smearing, −0.006 from removing the smearing and +0.002 from the dipolar fields between the atoms (without a sample's shape). Half the change in each element's spin–orbit energy is Y −0.018, Co +0.108, C +0.000. That splits what two elements cause together equally between them, and would add up to the first part if second order were exact.", "Orbital moments are means over a site's atoms, projected on orthogonalised (Löwdin) atomic orbitals, in second variation, and positive where parallel to the atom's spin.", "The dipolar part is summed over the spin density of the run without spin–orbit coupling. It leaves out each atom's field on itself, taking an atom to be all the points that lie nearest to it. With touching spheres as the atoms, it would be +0.000 meV per magnetic atom, in place of +0.002.", "In its projected form, r²SCAN sees the spin density only along the direction that is being tested, so a tilt of the spins away from that direction has no exchange field.", "The finest k-mesh has 2,640 points. The directions' energies are summed on it by tetrahedra, which have no smearing but converge more slowly with the k-mesh. The density, the spin and orbital moments and the elements' shares have a Gaussian smearing of 0.1 eV. The PAW data and the cutoff, of 561 eV, are the defaults of the DFT code."]}, "run_times": {"this_property": ["r²SCAN single point (8 atoms, 330 k-points, spin-polarised): 16 s on 4 vCPUs (Intel Xeon).", "NumPy and SciPy, dipolar sum over the spin density: 2 s on 4 vCPUs (Intel Xeon).", "r²SCAN single point with force-theorem magnetic anisotropy, continued from the converged state (8 atoms, 330 k-points, 2,640-point k-mesh for the non-self-consistent bands, spin-polarised): 2.9 min on 4 vCPUs (Intel Xeon).", "Together these used 13 vCPU-minutes."]}}